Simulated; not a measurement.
{"formula": "Sr3Fe2TcO9", "space_group": "C2/m", "property": "relaxed structure and formation energy", "method": {"name": "r²SCAN+U (U = 2.5 eV on Fe)", "program": "dft", "known_error": "On oxides and halides with a U in our tests, it missed measured formation enthalpies by 0.03 eV per atom and volumes by 1% on average. Its competing phases and elements may have used any of our builds. Put on one zero, their energies agreed within 0.13 meV per atom in nine of ten, but about one magnetic run in fifty ended in another state."}, "notes": ["The hull is built from a list of measured and predicted phases of these elements, in the same method. Most of those were relaxed by a learned potential and then loosely by DFT, which in a few left the potential's cell as it was.", "The energies of the metals with a U, and of O₂, F₂ and Cl₂, each have a shift that is fitted to measured formation enthalpies.", "The density takes Tc's mass number as 98.", "The states at the Fermi level are averaged over about 0.1 eV.", "A label such as Sr1 counts that element's sites, in the structure's order.", "The formation energy is relative to fcc Sr (ferromagnetic in r²SCAN, unlike the real metal; the moments lower that metal by about 8 meV per Sr atom), Fe's fitted energy, hcp Tc and O₂'s fitted energy.", "Our list of phases has no other structure of this formula, so none was compared.", "Technetium has no stable isotope, so this crystal is radioactive.", "r²SCAN+U can choose the wrong magnetic order, or give one to a crystal that really has none."], "caution": "Some of these results are doubtful; see the notes after them.", "values": {"formation_energy_eV_per_atom": -2.407, "energy_above_hull_meV_per_atom": 0, "band_gap_eV": 0.0, "states_at_fermi_level_per_eV_per_atom": 0.2, "unenhanced_sommerfeld_coefficient_mJ_per_K2_per_mol_of_atoms": 0.48, "density_g_per_cm3": 5.62, "volume_Å3_per_atom": 12.14, "magnetic_order": "ferrimagnetic", "kind_of_order_is_decided_in_this_method": true, "net_moment_μB_per_formula_unit": 4.0, "dimensions_of_bonding": 3, "is_polar": false, "nearest_neighbours_Å": {"Tc–O": 1.89, "Fe–O": 1.9, "Sr–O": 2.55}, "neighbours": {"Sr1 and Sr2": "12 O at 2.55 to 3.06 Å [SrO₁₂ cuboctahedron]", "Fe1, Fe2 and Fe3": "6 O at 1.90 to 2.08 Å [FeO₆ octahedron, angles 87 to 93°]", "Tc": "6 O at 1.89 to 1.92 Å [TcO₆ octahedron]", "O1 and O2": "2 Fe at 1.91 to 2.02 Å (172 to 180° apart) and 4 Sr at 2.59 to 2.79 Å", "O3": "2 Fe at 1.90 and 2.01 Å (167° apart) and 4 Sr (2 at 2.55 and 2 at 2.86 Å)", "O4, O5 and O6": "1 Tc at 1.89 to 1.91 Å, 1 Fe at 2.05 to 2.08 Å (Tc–O–Fe 162 to 167°) and 4 Sr (2 at 2.60 to 2.69 and 2 at 3.03 to 3.06 Å)", "O7 and O8": "1 Tc at 1.90 to 1.92 Å, 1 Fe at 2.04 to 2.06 Å (Tc–O–Fe 164 to 177°) and 4 Sr at 2.69 to 2.97 Å"}, "shortest_distances_of_other_pairs_Å": {"Sr–Fe": 3.28, "Sr–Tc": 3.44, "Sr–Sr": 3.73, "Fe–Fe": 3.88, "Fe–Tc": 3.92}, "lowest_mixture_of_other_formulas": [{"formula": "Sr2Fe2O5", "space_group": "Ima2", "share_of_atoms": 0.6, "formation_energy_eV_per_atom": -2.415}, {"formula": "SrTcO4", "space_group": "I4_1/a", "share_of_atoms": 0.4, "formation_energy_eV_per_atom": -2.366, "structure_is_from": "OQMD"}], "energy_above_that_mixture_meV_per_atom": -12}, "structure": {"cell": {"a": 17.513, "b": 7.918, "c": 5.533, "beta": 108.3}, "sites": [["Sr", "4g", 0, 0.2354, 0], ["Sr", "8j", 0.16, 0.2423, 0.6577], ["Fe", "2c", 0, 0, 0.5], ["Fe", "2d", 0, 0.5, 0.5], ["Fe", "4i", 0.1641, 0, 0.1629], ["Tc", "4i", 0.3322, 0, 0.8342], ["O", "4h", 0, 0.2556, 0.5], ["O", "4i", 0.0777, 0, 0.3048], ["O", "4i", 0.0939, 0, 0.8213], ["O", "4i", 0.2431, 0, 0.5339], ["O", "4i", 0.2651, 0, 0.0439], ["O", "4i", 0.4021, 0, 0.6287], ["O", "4i", 0.4245, 0, 0.1296], ["O", "8j", 0.1695, 0.2578, 0.1693]], "relaxed_in": "r²SCAN+U (U = 2.5 eV on Fe)", "before_relaxation": {"source": "a guess, made by putting other elements into another crystal's structure, and relaxing or resizing it with learned potentials", "space_group": "C2/m", "cell": {"a": 17.407, "b": 7.888, "c": 5.501, "beta": 108.29}, "sites": [["Sr", "4g", 0, 0.2402, 0], ["Sr", "8j", 0.1623, 0.2446, 0.6656], ["Fe", "2c", 0, 0, 0.5], ["Fe", "2d", 0, 0.5, 0.5], ["Fe", "4i", 0.1661, 0, 0.1676], ["Tc", "4i", 0.3327, 0, 0.8307], ["O", "4h", 0, 0.2461, 0.5], ["O", "4i", 0.0775, 0, 0.3234], ["O", "4i", 0.0857, 0, 0.8219], ["O", "4i", 0.2437, 0, 0.5171], ["O", "4i", 0.2568, 0, 0.0231], ["O", "4i", 0.4069, 0, 0.6331], ["O", "4i", 0.4227, 0, 0.1441], ["O", "8j", 0.1665, 0.2547, 0.1675]]}}, "notes_on_the_results": {"notes": ["DFT reaches this structure both by itself and after a learned potential has taken the relaxation's first steps. No distortion of lower symmetry was looked for, except any that an order of spins or orbitals brings, so the crystal may be unstable against one.", "Through its 12 O, Sr1 shares faces with 6 Sr, 6 Fe and 2 Tc, and corners with 12 Sr. Through its 12 O, Sr2 shares faces with 6 Sr, 5 Fe and 3 Tc, and corners with 12 Sr. Through its 6 O, Fe1 shares faces with 8 Sr, and corners with 6 Fe (Fe–O–Fe 167 to 180°). Through their 6 O, Fe2 and Fe3 each share faces with 8 Sr, and corners with 2 Fe (Fe–O–Fe 167 to 180°) and 4 Tc. Through its 6 O, Tc shares faces with 8 Sr, and corners with 6 Fe.", "Occupations of the d shells' natural orbitals, out of 1 for each spin, with U = 2.5 eV on Fe: Fe1, majority 1.00 × 3, 0.98 × 2 and minority 0.28 × 2, 0.10 × 3; Fe2, majority 1.00 × 3, 0.99, 0.98 and minority 0.29, 0.20, 0.13 × 2, 0.11; Fe3, majority 1.00 × 3, 0.99, 0.98 and minority 0.28, 0.21, 0.13 × 3.", "The electrons with a U may settle in several states, and this is the lowest that a search found in this cell.", "The crystal comes out as a metal with its U, which suits insulators: a U favours moments, and an order of charges or orbitals that would open a gap can be missed."]}, "run_times": {"relaxation_and_ground_state": ["The learned potential PET-OMat, first guess at the structure, which DFT may not use (30 atoms): 14 s on 4 vCPUs (AMD EPYC).", "r²SCAN+U single point, 97 runs (spin-polarised): from 12 s (30 atoms, 24 k-points) to 2.0 min (30 atoms, 243 k-points) on 16 vCPUs, summing to 70 min.", "r²SCAN+U single point, 4 runs (30 atoms, 16 k-points, spin-polarised, light settings): 23 to 31 s each on 4 vCPUs (Intel Xeon), summing to 1.9 min.", "r²SCAN+U search for the lowest filling of the orbitals, 4 runs (30 atoms, 9 k-points, spin-polarised, light settings): 35 s to 7.5 min each on 4 vCPUs (Intel Xeon), summing to 12 min.", "r²SCAN+U single point, 8 runs (30 atoms): from 19 s (75 k-points, light settings) to 12 min (75 k-points, spin-polarised, light settings) on 16 vCPUs, summing to 29 min.", "r²SCAN+U relaxation, 9 runs (spin-polarised): from 1.9 min (30 atoms, 120 k-points, 7 steps) to 5.6 min (60 atoms, 60 k-points, 9 steps) on 16 vCPUs (Intel Xeon), summing to 26 min.", "r²SCAN+U single point with band energies, 2 runs (30 atoms, 243 k-points, spin-polarised): 68 s (bands at 164 k-points) and 1.7 min (bands at 51 k-points) on 16 vCPUs.", "Together these used 35 vCPU-hours."]}}